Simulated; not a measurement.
{"formula": "WPt2Au", "space_group": "P4/mmm", "property": "plasma frequency and Fermi velocity", "method": {"name": "r²SCAN", "program": "The DFT code and BoltzTraP2 26.3.1", "known_error": "In our tests on 28 metals, its plasma frequencies missed the measured ones by 13% in the median and were mostly too high, most of all in the magnets Fe and FeSn, at 1.7 and 2.6 times the measured."}, "notes": ["BoltzTraP2 interpolated the bands from 693 irreducible k-points. The sums over the Fermi surface are at 300 K, without spin–orbit coupling. The plasma frequency is Drude's, unscreened. All electrons are taken to have one mean free path λ, which isn't calculated. Correlations that make electrons heavier are left out."], "structure": {"cell": {"a": 2.815, "c": 8.018}, "sites": [["W", "1a", 0, 0, 0], ["Pt", "2h", 0.5, 0.5, 0.2309], ["Au", "1b", 0, 0, 0.5]], "relaxed_in": "r²SCAN", "starting_structure": "a calculated one from the Alexandria database"}, "values": {"plasma_frequency_eV": 6.0, "rms_fermi_velocity_1e5_m_per_s": 6.76, "resistivity_times_mean_free_path_1e-16_ohm_m2": 10.3, "lowest_plasma_frequency_eV": 5.55, "highest_plasma_frequency_eV": 6.22, "resistivity_times_mean_free_path_along_best_axis_1e-16_ohm_m2": 9.54, "resistivity_times_mean_free_path_along_worst_axis_1e-16_ohm_m2": 12.1}, "ground_state": {"method": "r²SCAN", "program": "dft", "energy_above_hull_meV_per_atom": 49, "magnetic_order": "none"}, "notes_on_the_results": {"notes": ["The plasma frequency is 6.22 eV in the ab plane and 5.55 along c, with a root mean square of 6.00. On their own k-mesh, these sums have 0.48 states per eV and atom at the Fermi level.", "The resistivity times λ is 9.54 × 10⁻¹⁶ Ω m² in the ab plane and 12.1 along c, with a harmonic mean of 10.3."]}, "run_times": {"this_property": ["r²SCAN single point with band energies, 5 runs (4 atoms, 726 k-points): from 9 s (bands at 115 k-points) to 14 s (bands at 320 k-points) on 4 vCPUs (AMD EPYC), summing to 58 s.", "BoltzTraP2, band interpolation and Boltzmann transport, 3 runs (4 atoms, 7 bands): from 12 s (300 irreducible k-points) to 24 s (693 irreducible k-points) on 4 vCPUs (AMD EPYC), summing to 51 s.", "Together these used 7.3 vCPU-minutes."]}}